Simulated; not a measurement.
{"formula": "CaLa2IrO6", "space_group": "P2_1/c", "property": "refractive index and optical absorption", "method": {"name": "r²SCAN by independent particles, moved to HSE06's gap, without excitons, local fields, phonons or spin–orbit coupling", "program": "dft", "known_error": "We have no test on magnets, and in our tests on 54 other crystals with direct gaps over 1.2 eV, it missed the refractive index measured below the gap by 3% on average."}, "notes": ["Spin–orbit coupling, which is left out, may change the gap and this spectrum.", "The onsets share the error of HSE06's gap. In our one test on a magnet of a 4d or 5d metal HSE06's gap was about 2 eV wider than the measured one, and in 44 magnetic insulators of 3d metals it missed by 0.7 eV on average.", "Coordinates of k are in the reciprocal axes of the conventional cell.", "The remaining notes are on the crystal's structure and ground state.", "The ground state's two gaps alone don't show whether spin–orbit coupling has inverted the bands.", "With spin–orbit coupling a gap in r²SCAN is usually too narrow, unless the bands are inverted, so it needn't be nearer the real one than the gap without.", "The magnetic orders were compared without spin–orbit coupling, which is strong on Ir, and can change which is lowest.", "r²SCAN can choose the wrong magnetic order, or give one to a crystal that really has none."], "caution": "Some of these results are doubtful; see the notes after them.", "values": {"refractive_index_at_long_wavelengths": 2.31, "electronic_permittivity": 5.35, "refractive_index_at_589_nm": 1.61, "refractive_index_at_589_nm_by_polarisation": {"at 15° from c": 1.39, "along b": 1.6, "at 20° from a": 1.82}, "birefringence_at_long_wavelengths": 0.122, "birefringence_at_589_nm": 0.427, "abbe_number": null, "onset_of_direct_absorption_at_1_per_μm_eV": 1.56, "onset_above_band_gap_eV": 0.02, "onset_of_direct_absorption_at_10_per_μm_eV": 1.67, "direct_absorption_at_589_nm_per_μm": 2.7, "efficiency_of_an_ideal_solar_cell_0.5_μm_thick_by_direct_absorption_percent": 18.5}, "structure": {"cell": {"a": 5.69, "b": 5.953, "c": 9.878, "beta": 124.78}, "sites": [["Ca", "2a", 0, 0, 0], ["La", "4e", 0.2688, 0.0598, 0.7485], ["Ir", "2d", 0.5, 0, 0.5], ["O", "4e", 0.1587, 0.0372, 0.2676], ["O", "4e", 0.2635, 0.6894, 0.0561], ["O", "4e", 0.3819, 0.2181, 0.0591]], "relaxed_in": "r²SCAN", "starting_structure": "a calculated one from the Alexandria database"}, "ground_state": {"method": "r²SCAN", "program": "dft", "energy_above_hull_meV_per_atom": 15, "magnetic_order": "ferromagnetic", "kind_of_order_is_decided_in_this_method": false}, "notes_on_the_results": {"notes": ["Every transition is moved up by 1.25 eV, which makes the least direct gap 1.56 eV, as in HSE06. That is also its band gap, to within 0.02 eV.", "The transition across r²SCAN's least direct gap, at a point near k = (0.5, 0.4, −0.93), is forbidden or nearly so: its Kane energy 2|p|²/m is under 0.01 eV. No transition at that point up to 3.0 eV higher has a mean Kane energy of 1 eV.", "The polarisations' onsets lie close together: their spread, from where one reaches 1 per μm to where all do, is 0.02 eV.", "Up to 9 eV, the mean ε₂, smoothed, has 5 peaks, of which the lowest in energy and the most prominent are 5.1 at 1.8 eV, 2.1 at 4.1 eV, 6.3 at 7.4 eV and 7.6 at 8.6 eV.", "Light of 589 nm lies above the direct gap, so the index there is the real part of a complex one, which we haven't tested and which can change fast with the wavelength. The mean index rises by 0.3689 from 656 to 486 nm, for an Abbe number of 1.7, which doesn't count, since the crystal absorbs at or near those wavelengths.", "Sunlight (AM1.5G) offers 27.7 mA/cm² above the band gap of 1.54 eV, of which a film 500 nm thick on a mirror, with no reflection at its front, absorbs 16.4. With only the radiative loss of a perfect absorber with that gap, a film's efficiency would be 18.5%. That is as uncertain as the absorption near the edge.", "The shift exceeds the gap that it corrects, so the strength of the absorption near the edge is uncertain. Where that absorption is strong, the index is uncertain too, even at long wavelengths. In a magnet one shift for all transitions is crude, and those within an ion's own shell, which colour many such crystals, are missing. If p, d or f levels of Ir form a band edge, spin–orbit coupling mixes them, which can brighten a weak or forbidden transition, though not one that parity forbids. r²SCAN misplaces the f levels of La, so the transitions from or to them are unreliable.", "HSE06 can hold up moments and open a false gap in a compound of a 4d or 5d metal that is really a metal, as many ruthenates and molybdates are.", "The remaining notes are on the crystal's structure and ground state.", "The magnetic order is undecided, since the lowest states are too close to rank with confidence.", "The gap depends on the order: in r²SCAN and on the same k-points, another state, with opposed spins and no net moment, has a gap that is 0.06 eV wider.", "Without a U, the gap in r²SCAN of a compound with moments on an open d shell can be several times too narrow."]}, "run_times": {"this_property": ["HSE06 single point with band energies (20 atoms, 36 k-points, bands at 9 k-points, spin-polarised): 99 s on 16 vCPUs (AMD EPYC).", "r²SCAN single point with independent-particle optics, 2 runs (20 atoms, 192 k-points, spin-polarised): 88 s (1 k-point for the optics, 92 empty bands) and 24 min (128 empty bands) on 16 vCPUs (AMD EPYC).", "Together these used 7.3 vCPU-hours."]}}